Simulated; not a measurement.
{"formula": "V6WCr", "space_group": "Cmmm", "property": "orbital make-up of the electronic states", "method": {"name": "r²SCAN, with Löwdin's projections of the states", "program": "our DFT code", "known_error": "In our tests on 61 crystals, our DFT code and VASP agreed within 0.05 eV on a centre and 1 point on a share nine times in ten, but another choice of orbitals often changes a share by 10 to 60% of itself, and typically moves a centre by 0.1 eV, or by 0.3 for an early metal's d and 0.7 for a metal's p."}, "notes": ["Our DFT code projects the states on free atoms' orbitals, made orthogonal by Löwdin's method, and our own script averages over energy, so counts and shares are approximate.", "A shell's centre is the mean energy of the middle 80% of its filled states, over all its element's atoms, and its marks are the means around their 10% and 90% points. Its count includes its share of the bonds, so a formally empty shell has one too.", "Energies are from the Fermi level, and states are counted down to −17 eV. A shell may have gaps between its marks, so its centre is a mean and needn't be a level. Weight in a distant band can pull a mark far out, and the centre too.", "Densities of states are of both spins, and are converged to about 5%, except beside narrow peaks and in dips. Those at the Fermi level are averaged over about 0.1 eV, so beside a steep edge they take in its tail.", "The rest of the states lies in shells that aren't named, such as most elements' outer s, or in no orbital, as between the atoms. Most metals' empty p shells aren't projected on, so their neighbours' counts and shares take in part of that weight.", "These states are calculated without spin–orbit coupling, which would split W 5d.", "The remaining notes are on the crystal's structure and ground state.", "r²SCAN puts the magnetic metals Cr, Fe and Co too low in energy beside many of their compounds, so one that has been made can seem unstable, most of all where that element is among its competing phases.", "r²SCAN can give a metal moments that are too large, or that the real one lacks, and can choose the wrong order."], "structure": {"cell": {"a": 5.993, "b": 8.537, "c": 4.204}, "sites": [["V", "4e", 0.25, 0.25, 0], ["V", "4h", 0.2552, 0, 0.5], ["V", "4j", 0, 0.2524, 0.5], ["W", "2a", 0, 0, 0], ["Cr", "2b", 0.5, 0, 0]], "relaxed_in": "r²SCAN", "starting_structure": "a calculated one from the Alexandria database"}, "values": {"filled_shells": {"V 3d": {"electrons_per_atom": 4.0, "centre_eV": -1.46, "lower_mark_eV": -3.2, "upper_mark_eV": -0.3}, "W 5d": {"electrons_per_atom": 5.2, "centre_eV": -2.22, "lower_mark_eV": -3.6, "upper_mark_eV": -0.7}, "Cr 3d": {"electrons_per_atom": 5.2, "centre_eV": -1.75, "lower_mark_eV": -3.2, "upper_mark_eV": -0.5}}, "states_at_the_fermi_level_per_eV_per_atom": 1.22, "mean_states_per_eV_per_atom_in_ranges_from_the_fermi_level": {"−1.5 to 0 eV": 1.58, "−0.3 to 0 eV": 1.43, "0 to 0.3 eV": 1.05, "0 to 1.5 eV": 0.72}, "shares_at_the_fermi_level_percent": {"V 3d": 73, "Cr 3d": 10, "W 5d": 5, "the rest": 13}, "states_at_the_fermi_level_per_eV_per_atom_of_its_element": {"V 3d": 1.18, "W 5d": 0.47, "Cr 3d": 0.97}}, "ground_state": {"method": "r²SCAN", "program": "our DFT code", "energy_above_hull_meV_per_atom": 34, "magnetic_order": "antiferromagnetic"}, "notes_on_the_results": {"notes": ["Within 1.5 eV of the Fermi level the density of states, per eV and atom and averaged over about 0.1 eV, is highest (1.80) at −0.45 eV. It stays above half of that from −2.03 to +0.28 eV, which reaches beyond those 1.5 eV. Within 1.5 eV of the Fermi level it is lowest (0.45) at +0.75 eV."]}, "run_times": {"this_property": ["Our DFT code, r²SCAN single point with density of states (16 atoms, 216 k-points, 1,408-point k-mesh for the density of states, spin-polarised): 2.1 min on 16 vCPUs (AMD EPYC)."]}}